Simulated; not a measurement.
{"formula": "BaVN3", "space_group": "Cmcm", "property": "band gap", "method": {"name": "HSE06, without phonons or spin–orbit coupling, but for the values that name the coupling", "program": "dft", "known_error": "In our tests on 27 semiconductors to which it gave under 1 eV, HSE06 missed the measured gap by 0.2 eV on average."}, "notes": ["The change that spin–orbit coupling makes to the gap is from HSE06 made self-consistent with it.", "Coordinates of k are in the reciprocal axes of the conventional cell."], "caution": "The crystal's structure or ground state is in some doubt; see the notes after the results.", "structure": {"cell": {"a": 4.227, "b": 12.788, "c": 5.774}, "sites": [["Ba", "4c", 0, 0.363, 0.25], ["V", "4c", 0, 0.0862, 0.25], ["N", "4a", 0, 0, 0], ["N", "8g", 0.1571, 0.6711, 0.25]], "relaxed_in": "r²SCAN", "starting_structure": "a calculated one from the Open Quantum Materials Database"}, "values": {"band_gap_eV": 0.29, "gap_type": "indirect", "valence_top_at": "Γ", "conduction_bottom_at": "zone-boundary point k = (0.5, 0.5, 0)", "least_direct_gap_eV": 0.34, "least_direct_gap_at": "Γ", "band_gap_with_spin_orbit_eV": 0.28, "least_direct_gap_with_spin_orbit_eV": 0.34}, "ground_state": {"method": "r²SCAN", "program": "dft", "energy_above_hull_meV_per_atom": 65, "band_gap_eV": 0.0, "magnetic_order": "none"}, "notes_on_the_results": {"notes": ["The remaining notes are on the crystal's structure and ground state.", "The ground state's bands, in r²SCAN, touch or overlap only slightly, and that functional can close a real gap."]}, "run_times": {"this_property": ["HSE06 single point with band energies, 2 runs (10 atoms, 135 k-points): 18 s (bands at 9 k-points) and 26 s (bands at 5 k-points) on 16 vCPUs (AMD EPYC).", "HSE06 single point (10 atoms, 135 k-points): 13 s on 16 vCPUs (AMD EPYC).", "r²SCAN+SOC single point with band energies (10 atoms, 162 k-points, with a search for the band edges over many further k-points): 11 s on 16 vCPUs (AMD EPYC).", "HSE06+SOC single point with band energies, 2 runs (10 atoms, 135 k-points): 2.5 min (bands at 2 k-points) and 2.7 min (bands at 5 k-points) on 16 vCPUs (AMD EPYC).", "Together these used 1.7 vCPU-hours."]}}